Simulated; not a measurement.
{"formula": "Sc2Ti2N3", "space_group": "C2/m", "property": "orbital make-up of the electronic states", "method": {"name": "r²SCAN, with Löwdin's projections of the states", "program": "our DFT code", "known_error": "In our tests on 61 crystals, our DFT code and VASP agreed within 0.05 eV on a centre and 1 point on a share nine times in ten, but another choice of orbitals often changes a share by 10 to 60% of itself, and typically moves a centre by 0.1 eV, or by 0.3 for an early metal's d and 0.7 for a metal's p."}, "notes": ["Our DFT code projects the states on free atoms' orbitals, made orthogonal by Löwdin's method, and our own script averages over energy, so counts and shares are approximate.", "A shell's centre is the mean energy of the middle 80% of its filled states, over all its element's atoms, and its marks are the means around their 10% and 90% points. Its count includes its share of the bonds, so a formally empty shell has one too.", "What a shell has below the lowest energy that is counted, as in the 2s bands of N, O and F, is left out, so its count can be short.", "Energies are from the Fermi level, and states are counted down to −12 eV. A shell may have gaps between its marks, so its centre is a mean and needn't be a level. Weight in a distant band can pull a mark far out, and the centre too.", "Densities of states are of both spins, and are converged to about 5%, except beside narrow peaks and in dips. Those at the Fermi level are averaged over about 0.1 eV, so beside a steep edge they take in its tail.", "The rest of the states lies in shells that aren't named, such as most elements' outer s, or in no orbital, as between the atoms. Most metals' empty p shells aren't projected on, so their neighbours' counts and shares take in part of that weight.", "The d shell of Sc is wide enough to take in part of the neighbours' states, so its weight in the filled states and at the Fermi level can be too high."], "values": {"filled_shells": {"Sc 3d": {"electrons_per_atom": 1.7, "centre_eV": -2.91, "lower_mark_eV": -5.7, "upper_mark_eV": -0.4}, "Ti 3d": {"electrons_per_atom": 2.6, "centre_eV": -2.74, "lower_mark_eV": -5.6, "upper_mark_eV": -0.3}, "N 2p": {"electrons_per_atom": 4.2, "centre_eV": -4.66, "lower_mark_eV": -6.0, "upper_mark_eV": -3.6}}, "states_at_the_fermi_level_per_eV_per_atom": 0.38, "mean_states_per_eV_per_atom_in_ranges_from_the_fermi_level": {"−1.5 to 0 eV": 0.44, "−0.3 to 0 eV": 0.41, "0 to 0.3 eV": 0.34, "0 to 1.5 eV": 0.47}, "shares_at_the_fermi_level_percent": {"Ti 3d": 63, "Sc 3d": 28, "N 2p": 6, "the rest": 4}, "states_at_the_fermi_level_per_eV_per_atom_of_its_element": {"Sc 3d": 0.37, "Ti 3d": 0.84, "N 2p": 0.049}}, "structure": {"cell": {"a": 10.532, "b": 3.128, "c": 5.279, "beta": 105.12}, "sites": [["Sc", "4i", 0.3814, 0, 0.143], ["Ti", "4i", 0.1427, 0, 0.3505], ["N", "2a", 0, 0, 0], ["N", "4i", 0.2488, 0, 0.7427]], "relaxed_in": "r²SCAN", "starting_structure": "a calculated one from the Alexandria database"}, "ground_state": {"method": "r²SCAN", "program": "our DFT code", "energy_above_hull_meV_per_atom": 41, "magnetic_order": "none"}, "notes_on_the_results": {"notes": ["Within 1.5 eV of the Fermi level the density of states, per eV and atom and averaged over about 0.1 eV, is highest (0.61) at +1.25 eV. Within 1.5 eV of the Fermi level it is lowest (0.31) at the lower end of that range."]}, "run_times": {"this_property": ["Our DFT code, r²SCAN single point with density of states (7 atoms, 1,008 k-points, 6,292-point k-mesh for the density of states): 29 s on 16 vCPUs (AMD EPYC)."]}}